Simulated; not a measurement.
{"series": "Core levels of the products of the adsorption of WF6 on bare Al₂O₃", "what_changes": "its form and face", "about": "These values are gathered from the members' own records, and the series may have further members that aren't given here. A pair of members is compared in the methods that have both. The methods disagree on it if two put it in opposite orders, each by more than any stated margin, and it's otherwise too close to tell if one is within that margin. Signs are counted likewise. A percentage is null where the mean size is within the margin. Agreement between methods doesn't show that they're right.", "quantities": [{"quantity": "W 4f7/2 binding energy from the clean face's vacuum level, in eV", "methods_and_checks": ["Plane-wave PAW DFT in VASP 6.6.1, as the difference of total energies with and without a core hole, corrected on a surface for the hole's periodic images. Each functional takes the same structure, which r²SCAN+rVV10 in our DFT code relaxed, mostly from a learned potential's proposal. Each element's binding energies are tied to one measured line, so the functionals' agreement on their size shows little, and it's their changes between members that test them. The runs have a frozen core, and on our test molecules r²SCAN's 2p shifts of Al, Si, P and S were on average 6 to 7% larger than all-electron PySCF's, by up to 0.6 eV, and some metals' were off by as large a share or more. A small shift whose initial- and final-state parts nearly cancel can be off by a larger one. A member with unlike atoms of an element gives the sort that its note names. Unless the quantity names an element, that atom can be of another element from one member to the next, as the one that binds comes first. Outside metals each face has its own zero, its vacuum level, so a change of binding energy between faces includes that of their potentials, and spectra wouldn't show it as it stands. Members can differ in their site and coverage, and their own records have the known errors."], "members": [{"member": "bare α-Al₂O₃(0001)", "note": "4f7/2 of W in F4W, bonded to 4 F, and to 3 O of the surface; its own record has a doubt; its sort is unchecked against measurements. Its energy was slow to settle, probably as electrons drifted into a level that the hole pulls down, so every functional's value may include some or all of that transfer. Its values, but for PBEsol's, are from a second start, which stops sooner, with less transfer of electrons, and where a transfer is real the first may be the better.", "r²SCAN": 42.3, "HSE06": 42.82, "PBEsol": 41.68}, {"member": "bare amorphous Al₂O₃", "note": "4f7/2 of W in F5W, bonded to 5 F, and to 2 O of the surface; its own record has a doubt; its sort is unchecked against measurements. Its energy was slow to settle, probably as electrons drifted into a level that the hole pulls down, so every functional's value may include some or all of that transfer. Its values, but for PBEsol's, are from a second start, which stops sooner, with less transfer of electrons, and where a transfer is real the first may be the better.", "HSE06": 43.89, "PBEsol": 42.54}]}, {"quantity": "shift from free WF6's W bonded to 6 F, in eV", "methods_and_checks": ["Plane-wave PAW DFT in VASP 6.6.1, as the difference of total energies with and without a core hole, corrected on a surface for the hole's periodic images. Each functional takes the same structure, which r²SCAN+rVV10 in our DFT code relaxed, mostly from a learned potential's proposal. Each element's binding energies are tied to one measured line, so the functionals' agreement on their size shows little, and it's their changes between members that test them. The runs have a frozen core, and on our test molecules r²SCAN's 2p shifts of Al, Si, P and S were on average 6 to 7% larger than all-electron PySCF's, by up to 0.6 eV, and some metals' were off by as large a share or more. A small shift whose initial- and final-state parts nearly cancel can be off by a larger one. A member with unlike atoms of an element gives the sort that its note names. Unless the quantity names an element, that atom can be of another element from one member to the next, as the one that binds comes first. Outside metals each face has its own zero, its vacuum level, so a change of binding energy between faces includes that of their potentials, and spectra wouldn't show it as it stands. Members can differ in their site and coverage, and their own records have the known errors."], "members": [{"member": "bare α-Al₂O₃(0001)", "note": "4f7/2 of W in F4W, bonded to 4 F, and to 3 O of the surface; counted from free WF6's W bonded to 6 F; its own record has a doubt; its sort is unchecked against measurements. Its energy was slow to settle, probably as electrons drifted into a level that the hole pulls down, so every functional's value may include some or all of that transfer. Its values, but for PBEsol's, are from a second start, which stops sooner, with less transfer of electrons, and where a transfer is real the first may be the better.", "r²SCAN": -3.57, "HSE06": -3.63, "PBEsol": -3.5}, {"member": "bare amorphous Al₂O₃", "note": "4f7/2 of W in F5W, bonded to 5 F, and to 2 O of the surface; counted from free WF6's W bonded to 6 F; its own record has a doubt; its sort is unchecked against measurements. Its energy was slow to settle, probably as electrons drifted into a level that the hole pulls down, so every functional's value may include some or all of that transfer. Its values, but for PBEsol's, are from a second start, which stops sooner, with less transfer of electrons, and where a transfer is real the first may be the better.", "HSE06": -2.56, "PBEsol": -2.64}]}, {"quantity": "F 1s binding energy from the clean face's vacuum level, in eV", "methods_and_checks": ["Plane-wave PAW DFT in VASP 6.6.1, as the difference of total energies with and without a core hole, corrected on a surface for the hole's periodic images. Each functional takes the same structure, which r²SCAN+rVV10 in our DFT code relaxed, mostly from a learned potential's proposal. Each element's binding energies are tied to one measured line, so the functionals' agreement on their size shows little, and it's their changes between members that test them. The runs have a frozen core, and on our test molecules r²SCAN's 2p shifts of Al, Si, P and S were on average 6 to 7% larger than all-electron PySCF's, by up to 0.6 eV, and some metals' were off by as large a share or more. A small shift whose initial- and final-state parts nearly cancel can be off by a larger one. A member with unlike atoms of an element gives the sort that its note names. Unless the quantity names an element, that atom can be of another element from one member to the next, as the one that binds comes first. Outside metals each face has its own zero, its vacuum level, so a change of binding energy between faces includes that of their potentials, and spectra wouldn't show it as it stands. Members can differ in their site and coverage, and their own records have the known errors."], "members": [{"member": "bare α-Al₂O₃(0001)", "note": "1s of F in F4W, bonded to W, and to Al of the surface; its sort is unchecked against measurements", "r²SCAN": 691.4, "HSE06": 691.36, "PBEsol": 691.35}, {"member": "bare amorphous Al₂O₃", "note": "1s of F, bonded to Al of the surface; its sort is unchecked against measurements", "r²SCAN": 690.54, "HSE06": 690.44, "PBEsol": 690.51}], "agreement": {"margin": 0.1, "all methods": {"on_each_member's_sign": {"agree": 2, "disagree": 0}, "on_each_pair's_order": {"agree": 1, "disagree": 0}}, "HSE06 against r²SCAN": {"on_each_member's_sign": {"agree": 2, "disagree": 0}, "on_each_pair's_order": {"agree": 1, "disagree": 0}, "mean_difference": -0.07, "mean_absolute_difference_as_percent_of_the_mean_size": 0.0, "mean_absolute_difference_in_changes_between_members_as_percent_of_their_mean_size": 7.0}, "PBEsol against r²SCAN": {"on_each_member's_sign": {"agree": 2, "disagree": 0}, "on_each_pair's_order": {"agree": 1, "disagree": 0}, "mean_difference": -0.04, "mean_absolute_difference_as_percent_of_the_mean_size": 0.0, "mean_absolute_difference_in_changes_between_members_as_percent_of_their_mean_size": 2.3}}}, {"quantity": "shift from free WF6's F bonded to W, in eV", "methods_and_checks": ["Plane-wave PAW DFT in VASP 6.6.1, as the difference of total energies with and without a core hole, corrected on a surface for the hole's periodic images. Each functional takes the same structure, which r²SCAN+rVV10 in our DFT code relaxed, mostly from a learned potential's proposal. Each element's binding energies are tied to one measured line, so the functionals' agreement on their size shows little, and it's their changes between members that test them. The runs have a frozen core, and on our test molecules r²SCAN's 2p shifts of Al, Si, P and S were on average 6 to 7% larger than all-electron PySCF's, by up to 0.6 eV, and some metals' were off by as large a share or more. A small shift whose initial- and final-state parts nearly cancel can be off by a larger one. A member with unlike atoms of an element gives the sort that its note names. Unless the quantity names an element, that atom can be of another element from one member to the next, as the one that binds comes first. Outside metals each face has its own zero, its vacuum level, so a change of binding energy between faces includes that of their potentials, and spectra wouldn't show it as it stands. Members can differ in their site and coverage, and their own records have the known errors."], "members": [{"member": "bare α-Al₂O₃(0001)", "note": "1s of F in F4W, bonded to W, and to Al of the surface; counted from free WF6's F bonded to W; its sort is unchecked against measurements", "r²SCAN": -2.0, "HSE06": -2.09, "PBEsol": -1.99}, {"member": "bare amorphous Al₂O₃", "note": "1s of F, bonded to Al of the surface; counted from free WF6's F bonded to W; its sort is unchecked against measurements", "r²SCAN": -2.85, "HSE06": -3.01, "PBEsol": -2.83}], "agreement": {"margin": 0.1, "all methods": {"on_each_member's_sign": {"agree": 2, "disagree": 0}, "on_each_pair's_order": {"agree": 1, "disagree": 0}}, "HSE06 against r²SCAN": {"on_each_member's_sign": {"agree": 2, "disagree": 0}, "on_each_pair's_order": {"agree": 1, "disagree": 0}, "mean_difference": -0.125, "mean_absolute_difference_as_percent_of_the_mean_size": 5.2, "mean_absolute_difference_in_changes_between_members_as_percent_of_their_mean_size": 8.2}, "PBEsol against r²SCAN": {"on_each_member's_sign": {"agree": 2, "disagree": 0}, "on_each_pair's_order": {"agree": 1, "disagree": 0}, "mean_difference": 0.015, "mean_absolute_difference_as_percent_of_the_mean_size": 0.6, "mean_absolute_difference_in_changes_between_members_as_percent_of_their_mean_size": 1.2}}}, {"quantity": "shift from the substrate's own line, of a surface atom that the species has changed, in eV", "methods_and_checks": ["Plane-wave PAW DFT in VASP 6.6.1, as the difference of total energies with and without a core hole, corrected on a surface for the hole's periodic images. Each functional takes the same structure, which r²SCAN+rVV10 in our DFT code relaxed, mostly from a learned potential's proposal. Each element's binding energies are tied to one measured line, so the functionals' agreement on their size shows little, and it's their changes between members that test them. The runs have a frozen core, and on our test molecules r²SCAN's 2p shifts of Al, Si, P and S were on average 6 to 7% larger than all-electron PySCF's, by up to 0.6 eV, and some metals' were off by as large a share or more. A small shift whose initial- and final-state parts nearly cancel can be off by a larger one. A member with unlike atoms of an element gives the sort that its note names. Unless the quantity names an element, that atom can be of another element from one member to the next, as the one that binds comes first. Outside metals each face has its own zero, its vacuum level, so a change of binding energy between faces includes that of their potentials, and spectra wouldn't show it as it stands. Members can differ in their site and coverage, and their own records have the known errors."], "members": [{"member": "bare α-Al₂O₃(0001)", "note": "1s of surface O bonded to 2 Al, and to W of the species; its own record has a doubt; its sort is unchecked against measurements. Its energy was slow to settle, probably as electrons drifted into a level that the hole pulls down, so every functional's value may include some or all of that transfer.", "r²SCAN": 1.78, "HSE06": 1.9, "PBEsol": 1.67}, {"member": "bare amorphous Al₂O₃", "note": "1s of surface O bonded to 2 Al, and to W of the species; the mean of 1 at 0.78 and 1 at 1.14 in r²SCAN; its sort is unchecked against measurements", "r²SCAN": 0.96, "HSE06": 1.07, "PBEsol": 0.94}], "agreement": {"margin": 0.1, "all methods": {"on_each_member's_sign": {"agree": 2, "disagree": 0}, "on_each_pair's_order": {"agree": 1, "disagree": 0}}, "HSE06 against r²SCAN": {"on_each_member's_sign": {"agree": 2, "disagree": 0}, "on_each_pair's_order": {"agree": 1, "disagree": 0}, "mean_difference": 0.115, "mean_absolute_difference_as_percent_of_the_mean_size": 8.4, "mean_absolute_difference_in_changes_between_members_as_percent_of_their_mean_size": 1.2}, "PBEsol against r²SCAN": {"on_each_member's_sign": {"agree": 2, "disagree": 0}, "on_each_pair's_order": {"agree": 1, "disagree": 0}, "mean_difference": -0.065, "mean_absolute_difference_as_percent_of_the_mean_size": 4.7, "mean_absolute_difference_in_changes_between_members_as_percent_of_their_mean_size": 11.0}}}]}